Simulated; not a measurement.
{"fragment": "CH3CH(O)CH2N(CH2)CH2", "formula": "C5H10NO", "face": "δ-Ni₂Si(100)", "about": "Part of a network of reactions for the thermal atomic layer deposition of Ni2Si on itself. The slab was cut from the crystal at rev-vdW-DF2's lattice (a = 5.016, b = 3.715, c = 7.040 Å), and is 6.9 Å thick, with its lowest 44% of atoms held and Ni outermost. In rev-vdW-DF2 it had the lowest surface energy, by only 1 to 3%, of 57 endings of 9 low-index faces that aren't polar, each in its smallest cell, at chemical potentials midway between those of the film's equilibria with its two neighbouring solids. In rev-vdW-DF2's tests of this slab with Cl, CO and an adatom, a finer k-mesh than the energies' moved an energy of adsorption by up to 0.007 eV (0.5%), a wider cell (where the site was the same) by 0.009 eV (0.7%), and more held layers by 0.07 eV (5.0%), where the percentages are of those energies' mean size. The film is taken to be this form of the crystal, though it may grow in another, or be amorphous.", "method": "Plane-wave PAW DFT. rev-vdW-DF2 made the structures and vibrations, from starts that learned potentials proposed, and r²SCAN+rVV10, optB88-vdW and RPBE are single points on those structures. optB88-vdW is close kin to rev-vdW-DF2, so their agreement shows little, and RPBE has no dispersion, so it binds large fragments too weakly. A star marks what is adsorbed. Each fragment is alone in its cell on a clean face, where a film that grows is crowded and rough. Energies are electronic, with no zero-point energy unless they say so. The slab is Ni48Si24, with its lowest 32 atoms held, in a cell of 1.05 nm² by 25 Å, with a dipole correction. Its k-mesh is 2×2 shifted for structures and 3×3 for energies, which are extrapolated from a Gaussian smearing of 0.2 eV. Each energy had a search for lower electronic states. rev-vdW-DF2's also tested for a magnet, and the other methods have spin only where it found one. Free molecules and solids were relaxed in rev-vdW-DF2 too, in cells and meshes of their own, and each method has one cutoff for them and the slab. Atoms count as bonded within 1.22 times the sum of their covalent radii plus 0.1 Å, and hollows of different stacking aren't told apart. Wavenumbers are with the slab held still, so by the reduced mass the stretch of a bond to one of its atoms is too low, by up to about half where that atom is much the lighter.", "search": "The learned potential PET-MAD relaxed 112 starts, which were made by docking it at random sites. It then tried 96 changes to the lowest. Another learned potential relaxed 144 more starts. DFT relaxed 5 of the proposed structures.", "known_errors": ["Against 9 binding energies of H, O and small molecules on Ru, Rh and Ir, derived from measurements, the mean absolute error was 0.33 eV (29% of the mean size) in rev-vdW-DF2, 0.49 (43%) in r²SCAN+rVV10, 0.33 (29%) in optB88-vdW and 0.29 (25%) in RPBE. In rev-vdW-DF2, all of them were too strong. RPBE's error is mostly that of NH₃ and two alkanes, which it binds too weakly or not at all. In rev-vdW-DF2, 7 differences between them of over 0.2 eV (0.61 on average) were 25% off, and 100% had the right sign. So rev-vdW-DF2 missed our pass mark (0.2 eV and 25%, with differences under 50% off and 85% right in sign). Trends between faces are barely tested. No measured case had a halogen, a precursor or a large ligand, or was on Mo or a compound.", "A random 75 early fragments were searched again, about three times as hard and from another seed. In rev-vdW-DF2 that found a state over 0.1 eV lower (3% of a mean formation energy) in 6 of them, by at most 0.8 eV. The larger ones among them had had about 50 to 65 starts on PET-MAD, where later ones have 112."], "first_starts_that_became_something_else_on_PET-MAD": {"cyclo[CH(CH3)CH2N(CH2)CH2O]*": 9, "CH3C(O)CH2N(CH2)CH2* + H*": 5, "cyclo[CH2CH2N(CH2CH(CH3)(O))]*": 4}, "formation_energy_eV": {"reaction": "5 CH4(g) + NH3(g) + H2O(g) → CH3CH(O)CH2N(CH2)CH2* + 7.5 H2(g)", "rev-vdW-DF2": 3.72, "r²SCAN+rVV10": 4.14, "optB88-vdW": 3.6, "RPBE": 6.29, "range": "2.69 eV, 61% of their mean size (0.54 eV without RPBE)", "signs": "agree"}, "in_rev-vdW-DF2": {"bonded": "C to 1 Ni (×2); O to 1 Ni and 1 Si", "bonds_to_the_slab_Å": {"C1–Ni(s)": [2.04], "C5–Ni(s)": [2.02], "O17–Si(s)": [1.75], "O17–Ni(s)": [2.13]}, "own_bonds_Å": {"C1–N4": 1.39, "N4–C5": 1.41, "N4–C8": 1.46, "C8–C11": 1.53, "C11–C13": 1.52, "C11–O17": 1.44}, "bader_charge_e": -0.82, "bader_charges_e": {"C1": 0.26, "N4": -1.07, "C5": 0.23, "C8": 0.36, "C11": 0.47, "C13": 0.01, "O17": -1.28}, "work_function_eV": {"clean": 4.95, "with_it": 3.86}, "d_band_centre_of_the_bonded_atoms_when_clean_eV": -1.33, "largest_move_of_a_slab_atom_Å": 0.29, "wavenumbers_cm-1": "70 91 118 126 168 196 232 261 332 369 391 450 464 479 535 582 613 707 827 847 870 906 912 982 1039 1066 1092 1103 1113 1201 1273 1315 1327 1337 1355 1363 1408 1413 1423 1433 1449 2893 2911 2941 2956 2976 2981 2997 3009 3039 3061", "poses_and_their_eV_above_it_on_the_structures_mesh": [["C to 1 Ni (×2); O to 1 Ni and 1 Si", 0.0], ["C to 1 Ni (×2); N to 1 Ni; O to 1 Ni and 1 Si", 0.11], ["C to 1 Ni (×2); O to 1 Ni and 1 Si", 0.15], ["C to 1 Ni (×2); N to 1 Ni; O to 1 Ni and 1 Si", 0.28]], "structure_Å": "C1 0.00 0.00 1.96; H2 -0.72 0.57 2.57; H3 0.97 0.50 1.86; N4 0.13 -1.32 2.39; C5 1.24 -2.11 2.02; H6 2.17 -1.55 2.16; H7 1.24 -3.06 2.57; C8 -1.05 -1.96 2.96; H9 -0.72 -2.77 3.63; H10 -1.57 -1.20 3.57; C11 -2.04 -2.53 1.95; H12 -1.55 -3.35 1.39; C13 -3.29 -3.05 2.64; H14 -3.80 -2.23 3.18; H15 -3.99 -3.46 1.90; H16 -3.03 -3.85 3.35; O17 -2.40 -1.48 1.03; Ni(s) -1.01 -0.09 0.20; Ni(s) 1.44 -2.64 0.08; Si(s) -2.77 -1.80 -0.65"}, "run_times": ["a search for a fragment's poses with the learned potential PET-MAD (89 atoms): 1,000 s on 16 vCPUs (Intel Xeon).", "relaxations with a learned potential, and not DFT (89 atoms): 39 s on one shared H100.", "rev-vdW-DF2 relaxation of a slab, 6 runs (72 to 89 atoms): 23 to 465 s each on 16 vCPUs (AMD EPYC, Intel Xeon).", "rev-vdW-DF2 single point on a slab, with a search for lower electronic states, 3 runs (72 to 89 atoms): 17 to 319 s each on 16 vCPUs (AMD EPYC).", "r²SCAN+rVV10 single point on a slab, with a search for lower electronic states, 2 runs (72 to 89 atoms): 100 to 174 s each on 16 vCPUs (AMD EPYC).", "optB88-vdW single point on a slab, with a search for lower electronic states, 2 runs (72 to 89 atoms): 37 to 82 s each on 16 vCPUs (AMD EPYC).", "RPBE single point on a slab, with a search for lower electronic states, 2 runs (72 to 89 atoms): 30 to 54 s each on 16 vCPUs (AMD EPYC).", "rev-vdW-DF2 force constants of an adsorbate by finite differences in the DFT code, 3 runs (89 atoms): 410 to 535 s each on 16 vCPUs (AMD EPYC)."]}